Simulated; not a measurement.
{"material": "amorphous SiO₂/largely crystalline HfO₂ with an oxide layer of Tb", "family": "dipole layers between amorphous silica and largely crystalline hafnia", "design": {"dopant": "Tb", "codopant": null, "share": 50}, "added_cations_1e14_per_cm2": {"Tb": 7.26}, "method": "Learned potentials made this structure. NEP89 quenched the two films, and PET-MAD relaxed them, and then, with every mass set to 25 u, melted the middle of the stack at 5000 K, held it at 3200 K for 4.5 ps, cooled it to 1400 K in 9 ps and then to 100 K, and relaxed it. r²SCAN in our DFT code at 500 eV (PAW, Γ point, dipole correction) then relaxed it for up to 12 steps, towards 0.12 eV/Å. Atoms tagged 0 stayed where the potentials put them, and those tagged 2 moved as one body. The undoped stacks' and crystalline oxides' values were calculated beforehand in our DFT code, with the same PAW files. A threshold shift is the vacuum step of a blank, which is the same stack with a layer of HfO₂, less this stack's. The learned potential is poor for open 4f shells, so it melted Y in place of Tb, and only the DFT relaxation tells the two apart. There Tb is trivalent, with its 4f electrons held in the core, so their levels are left out of the gap.", "check_against_measurements": "This method missed its check: for six elements, differences between mean shifts were 0.32 V off, where 0.25 was allowed and predicting no change gives 0.44. That supports a large change's direction, and not its size. The other quantities are unchecked. No measured shift was compared for Tb.", "limits": "There is no silicon channel, gate metal or fixed charge, and the layer was put at the interface by hand. The potentials have no explicit long-range electrostatics. PET-MAD's energies favour large dipoles more than r²SCAN's do, so it probably exaggerates differences between layers. The slab's free faces can set its gap. The melt's height is fixed by an assumed volume for each oxide, which the added thickness mostly repeats.", "note": "This is one small glass. Its step scatters from glass to glass by 0.6 to 1.2 V, depending on the layer, so only the mean of many is a prediction. A state's shares are as our DFT code divides it among the atoms, and another division would give other shares.", "caution": "Some of these results are doubtful; see the notes after them.", "zero_of_the_shifts": "The blank only adds HfO₂ to HfO₂, which should shift nothing, yet its vacuum step lies 0.26 ± 0.05 V from that of the stack with no layer, for an unknown cause. So the zero of these shifts is unsure by about that much, and those from the blank were mostly more negative than the measured ones.", "threshold_shift_of_all_cells_V": {"mean": -0.387, "standard_error": 0.08, "cells": 128, "mean_from_the_stack_with_no_layer": -0.123}, "r2SCAN": {"vacuum_step_hafnia_less_silica_eV": 0.005, "slab_gap_eV": 3.659, "highest_filled_state_shares": {"Si": 0.0, "O": 0.94, "Hf": 0.04, "Tb": 0.02}, "lowest_empty_state_shares": {"Si": 0.28, "O": 0.67, "Hf": 0.01, "Tb": 0.04}, "threshold_shift_V": -1.784, "largest_force_left_eV_per_angstrom": 0.082, "dopants": {"Tb": {"effective_coordination_number": 5.46, "oxygen_bond_angstrom": 2.266, "share_of_its_oxygens_on_Si": 0.31, "share_of_its_oxygens_on_Hf": 0.69}}, "Si_O_Si_bridges": 43, "oxygens_on_one_Si": 9, "O_O_bonds": 0}, "structure_from_the_learned_potentials": {"cell_angstrom": [10.5, 10.5, 29.0], "elements": "Si O O Si O O O O O O O O O O Si O O O O Si O Si O Si O O O Si O O Si O Si Si O O O O O Si O O Si Si Si Si Si O O O O O O Si Si O O O Si Si Si Si O O O O O O Si Si O O O O O Hf O O Hf Hf O O O Hf Hf O Hf O Hf O O Hf O O O O O O O O O O Hf Hf O Hf O Hf Hf Hf O O Hf O O O O O O O O Hf O O O O O O Hf O O Hf O Hf Hf O Hf O Hf Hf Hf O O O O O O Tb O O O O O O O Tb Tb O Tb O Tb Tb Tb Tb", "tags": "01100000110010110111111101010010011001101110101111100110110000110000011012222112121222122211122222122121112111112111221112112121122211112221212211111111111111111111", "positions_angstrom": [[5.218, 5.362, 7.781], [2.886, 6.627, 10.052], [8.608, 2.228, 10.495], [4.324, 3.213, 5.892], [1.137, 1.319, 5.707], [6.629, 0.207, 5.91], [0.399, 10.289, 7.862], [4.559, 6.758, 7.222], [2.599, 3.984, 9.789], [10.152, 9.741, 16.088], [2.836, 3.386, 5.25], [2.194, 7.564, 6.437], [1.063, 8.535, 9.644], [7.838, 1.337, 8.027], [1.324, 3.285, 9.103], [8.429, 6.068, 9.645], [4.456, 1.588, 6.02], [0.044, 4.289, 9.399], [6.813, 10.227, 10.158], [0.081, 3.434, 14.865], [5.005, 5.302, 9.401], [5.53, 0.626, 9.583], [10.032, 7.857, 14.188], [10.026, 1.531, 10.788], [0.028, 6.51, 5.289], [9.527, 2.282, 15.047], [10.154, 7.907, 7.443], [2.659, 8.22, 9.822], [5.563, 3.87, 5.016], [4.366, 4.037, 7.314], [9.909, 9.423, 14.512], [4.326, 9.26, 6.069], [7.028, 4.199, 5.717], [9.146, 4.86, 8.821], [1.434, 2.62, 14.116], [3.38, 8.829, 8.434], [7.637, 2.713, 5.926], [4.34, 0.541, 10.625], [2.614, 0.802, 12.528], [1.472, 2.885, 5.986], [10.287, 6.83, 11.27], [6.558, 0.553, 15.763], [8.172, 9.588, 10.632], [0.607, 7.782, 6.119], [3.631, 5.158, 10.36], [0.201, 0.11, 6.24], [1.201, 1.215, 13.214], [7.948, 8.208, 11.496], [6.067, 2.163, 9.654], [0.125, 1.898, 12.203], [9.95, 4.761, 14.144], [1.792, 2.91, 7.578], [9.182, 0.542, 5.929], [8.945, 7.218, 10.614], [7.602, 2.385, 9.243], [9.522, 5.233, 7.339], [7.922, 3.838, 8.735], [0.56, 10.349, 13.763], [10.381, 8.952, 8.675], [7.81, 1.194, 6.425], [5.103, 0.162, 6.462], [3.623, 8.076, 7.008], [0.706, 1.879, 9.723], [8.941, 8.624, 9.436], [5.194, 0.178, 8.069], [0.514, 9.245, 5.405], [6.644, 5.122, 7.012], [0.252, 3.848, 5.513], [9.777, 5.136, 5.751], [3.751, 10.246, 11.939], [3.858, 4.808, 11.899], [8.309, 4.967, 5.03], [0.217, 4.748, 20.346], [5.453, 8.556, 22.16], [5.455, 5.837, 21.975], [1.957, 7.092, 23.557], [1.956, 5.838, 21.975], [7.138, 2.034, 19.887], [7.182, 8.729, 18.809], [5.451, 1.836, 23.549], [7.198, 10.001, 20.386], [3.702, 0.543, 23.913], [3.739, 9.987, 20.258], [7.202, 9.674, 22.446], [0.204, 4.429, 22.463], [1.951, 3.311, 22.167], [3.864, 8.77, 18.069], [7.2, 2.984, 23.983], [8.95, 1.836, 23.551], [8.953, 3.315, 22.17], [7.167, 4.604, 16.586], [3.68, 3.436, 18.713], [5.658, 7.474, 18.22], [7.202, 8.238, 23.979], [1.947, 0.588, 21.962], [8.957, 5.843, 21.981], [8.95, 0.589, 21.962], [1.955, 8.558, 22.159], [8.682, 10.114, 18.268], [0.201, 2.983, 23.984], [5.452, 0.586, 21.961], [3.757, 2.047, 20.166], [3.703, 4.426, 22.456], [1.957, 0.677, 19.773], [0.302, 7.212, 19.69], [5.397, 6.201, 19.92], [3.705, 8.24, 23.978], [1.93, 6.099, 19.963], [7.276, 3.673, 18.432], [9.001, 6.157, 19.853], [8.622, 7.458, 18.099], [3.692, 4.739, 20.38], [5.454, 7.09, 23.558], [7.207, 7.291, 20.245], [5.356, 4.801, 18.475], [5.25, 2.24, 17.994], [7.2, 0.542, 23.918], [3.707, 5.795, 23.93], [2.195, 2.128, 18.201], [0.209, 1.901, 19.93], [2.124, 4.9, 18.331], [3.704, 9.675, 22.442], [7.256, 4.755, 20.227], [0.708, 4.014, 16.247], [7.204, 5.795, 23.936], [3.582, 7.266, 19.703], [8.954, 8.561, 22.168], [0.169, 9.955, 20.227], [8.951, 0.914, 19.834], [5.454, 3.31, 22.164], [0.211, 5.796, 23.939], [1.95, 1.836, 23.55], [2.217, 5.666, 14.318], [5.429, 0.896, 19.89], [4.785, 1.044, 16.331], [5.565, 10.058, 18.355], [0.205, 9.677, 22.444], [0.199, 0.542, 23.919], [8.956, 7.093, 23.564], [2.064, 5.748, 16.337], [7.203, 4.429, 22.461], [9.01, 4.885, 18.303], [3.701, 2.984, 23.979], [0.208, 8.239, 23.977], [3.819, 4.538, 16.042], [4.24, 2.024, 14.797], [3.036, 8.957, 11.207], [6.282, 9.223, 14.551], [9.503, 10.466, 10.882], [4.261, 9.632, 16.188], [0.419, 6.837, 16.704], [8.393, 9.936, 14.231], [4.865, 9.768, 12.963], [8.814, 2.271, 18.029], [6.886, 7.298, 15.458], [0.28, 3.446, 18.421], [0.085, 8.726, 18.026], [2.085, 9.736, 18.255], [8.616, 0.854, 16.266], [3.364, 7.164, 16.907], [3.479, 3.821, 13.951], [5.418, 5.967, 16.516], [0.551, 6.34, 13.202], [8.79, 6.147, 16.2]]}, "structure_after_r2SCAN": {"cell_angstrom": [10.5, 10.5, 29.0], "elements": "Si O O Si O O O O O O O O O O Si O O O O Si O Si O Si O O O Si O O Si O Si Si O O O O O Si O O Si Si Si Si Si O O O O O O Si Si O O O Si Si Si Si O O O O O O Si Si O O O O O Hf O O Hf Hf O O O Hf Hf O Hf O Hf O O Hf O O O O O O O O O O Hf Hf O Hf O Hf Hf Hf O O Hf O O O O O O O O Hf O O O O O O Hf O O Hf O Hf Hf O Hf O Hf Hf Hf O O O O O O Tb O O O O O O O Tb Tb O Tb O Tb Tb Tb Tb", "tags": "01100000110010110111111101010010011001101110101111100110110000110000011012222112121222122211122222122121112111112111221112112121122211112221212211111111111111111111", "positions_angstrom": [[5.218, 5.362, 7.781], [2.889, 6.658, 10.044], [8.657, 2.231, 10.488], [4.324, 3.213, 5.892], [1.137, 1.319, 5.707], [6.629, 0.207, 5.91], [0.399, 10.289, 7.862], [4.559, 6.758, 7.222], [2.623, 4.019, 9.777], [10.271, 9.995, 16.063], [2.836, 3.386, 5.25], [2.194, 7.564, 6.437], [1.072, 8.55, 9.64], [7.838, 1.337, 8.027], [1.351, 3.296, 9.113], [8.469, 6.086, 9.673], [4.456, 1.588, 6.02], [0.07, 4.298, 9.391], [6.868, 10.248, 10.152], [0.432, 3.75, 14.844], [5.021, 5.323, 9.389], [5.578, 0.633, 9.569], [10.182, 8.091, 14.226], [10.08, 1.553, 10.821], [0.028, 6.51, 5.289], [9.86, 2.624, 15.077], [10.154, 7.907, 7.443], [2.668, 8.253, 9.835], [5.563, 3.87, 5.016], [4.366, 4.037, 7.314], [10.048, 9.68, 14.491], [4.326, 9.26, 6.069], [7.028, 4.199, 5.717], [9.169, 4.875, 8.835], [1.671, 2.868, 13.985], [3.38, 8.829, 8.434], [7.637, 2.713, 5.926], [4.356, 0.518, 10.55], [2.729, 0.932, 12.453], [1.472, 2.885, 5.986], [10.338, 6.869, 11.289], [6.835, 0.994, 15.693], [8.217, 9.611, 10.664], [0.607, 7.782, 6.119], [3.649, 5.198, 10.344], [0.201, 0.11, 6.24], [1.367, 1.414, 13.191], [7.986, 8.23, 11.519], [6.101, 2.173, 9.657], [0.193, 1.984, 12.21], [10.333, 5.076, 14.11], [1.792, 2.91, 7.578], [9.182, 0.542, 5.929], [8.982, 7.229, 10.657], [7.638, 2.393, 9.251], [9.522, 5.233, 7.339], [7.944, 3.852, 8.745], [0.781, 10.547, 13.804], [10.381, 8.952, 8.675], [7.81, 1.194, 6.425], [5.103, 0.162, 6.462], [3.623, 8.076, 7.008], [0.747, 1.888, 9.732], [8.96, 8.648, 9.451], [5.194, 0.178, 8.069], [0.514, 9.245, 5.405], [6.644, 5.122, 7.012], [0.252, 3.848, 5.513], [9.777, 5.136, 5.751], [3.803, 10.302, 11.914], [3.936, 4.896, 11.872], [8.309, 4.967, 5.03], [0.643, 5.2, 20.348], [5.88, 9.05, 22.174], [5.882, 6.331, 21.99], [2.384, 7.585, 23.571], [2.383, 6.332, 21.99], [7.554, 2.503, 19.902], [7.588, 9.159, 18.841], [5.878, 2.33, 23.563], [7.603, 10.471, 20.393], [4.129, 1.037, 23.928], [4.164, 10.44, 20.267], [7.63, 10.168, 22.46], [0.631, 4.922, 22.477], [2.378, 3.805, 22.181], [4.27, 9.146, 18.116], [7.627, 3.477, 23.997], [9.377, 2.33, 23.566], [9.38, 3.808, 22.184], [7.591, 5.032, 16.592], [4.106, 3.859, 18.729], [6.077, 7.884, 18.244], [7.63, 8.732, 23.994], [2.374, 1.081, 21.976], [9.384, 6.336, 21.996], [9.377, 1.083, 21.977], [2.382, 9.052, 22.173], [9.096, 10.542, 18.313], [0.628, 3.476, 23.999], [5.879, 1.079, 21.976], [4.19, 2.508, 20.201], [4.13, 4.92, 22.47], [2.378, 1.11, 19.786], [0.729, 7.647, 19.671], [5.826, 6.625, 19.934], [4.132, 8.733, 23.992], [2.342, 6.513, 19.97], [7.706, 4.122, 18.448], [9.429, 6.6, 19.86], [9.02, 7.883, 18.114], [4.111, 5.197, 20.383], [5.881, 7.584, 23.572], [7.63, 7.752, 20.277], [5.777, 5.213, 18.49], [5.664, 2.65, 18.003], [7.627, 1.035, 23.932], [4.134, 6.288, 23.945], [2.646, 2.521, 18.207], [0.63, 2.346, 19.926], [2.536, 5.301, 18.326], [4.131, 10.168, 22.456], [7.672, 5.226, 20.231], [1.189, 4.311, 16.168], [7.631, 6.288, 23.95], [3.989, 7.696, 19.705], [9.381, 9.054, 22.182], [0.605, 10.407, 20.227], [9.366, 1.367, 19.853], [5.881, 3.804, 22.178], [0.638, 6.289, 23.953], [2.377, 2.33, 23.564], [2.569, 6.041, 14.322], [5.853, 1.347, 19.904], [5.097, 1.392, 16.415], [5.958, 10.485, 18.356], [0.632, 10.17, 22.458], [0.626, 1.035, 23.933], [9.383, 7.587, 23.578], [2.459, 6.136, 16.341], [7.63, 4.922, 22.475], [9.431, 5.317, 18.312], [4.128, 3.478, 23.994], [0.635, 8.733, 23.992], [4.205, 4.901, 16.038], [4.407, 2.255, 14.874], [3.031, 8.994, 11.228], [6.442, 9.587, 14.567], [9.552, 10.485, 10.919], [4.692, 9.948, 16.189], [0.825, 7.218, 16.704], [8.584, 10.23, 14.104], [4.949, 9.86, 12.911], [9.209, 2.687, 18.029], [7.217, 7.73, 15.467], [0.69, 3.865, 18.393], [0.497, 9.159, 18.028], [2.517, 10.17, 18.245], [8.881, 1.232, 16.304], [3.747, 7.539, 16.945], [3.718, 4.083, 14.01], [5.803, 6.359, 16.52], [0.884, 6.695, 13.189], [9.159, 6.64, 16.17]]}, "notes_on_the_results": {"known_limit": "Where our DFT code holds a lanthanide's 4f shell in the core, it uses pslibrary's PAW files with an added f projector. That projector was set by agreement with VASP, so a repeat in VASP isn't wholly independent. "}, "run_times": ["melt and quench of 2 cells with the learned potential PET-MAD, 64 runs (164 atoms): 2,140 to 5,360 s each on 4 vCPUs (AMD EPYC, Intel Xeon).", "r²SCAN relaxation in our DFT code, 128 runs (164 atoms): 125 to 1,209 s each on 16 vCPUs (AMD EPYC, Intel Xeon).", "HSE06 single point in our DFT code, 4 runs (164 atoms): 485 to 1,834 s each on 16 vCPUs (AMD EPYC, Intel Xeon)."]}